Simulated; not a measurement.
{"material": "GaN with Y on 8.33% of the cation sites, as a (0001) film at -1% biaxial strain", "series": ["GaN with 4 X on cation sites, in a cell of 48 formula units, as a film at -1% strain: the element X changes", "Wurtzites with 4 Y on cation sites, in a cell of 48 formula units, as a film at -1% strain: the host changes", "GaN with 4 Y on cation sites, in a cell of 48 formula units, as a film: the strain changes", "GaN with n Y on cation sites, in a cell of 48 formula units, as a film at -1% strain: the number n changes"], "method": "Plane-wave PAW DFT in our DFT code, with static nuclei, in a neutral periodic cell of 48 formula units, Ga44Y4N48. Structures were searched with the learned potential PET-MAD, which also proposed the steps, and relaxed on r²SCAN+rVV10's forces at the k-point (¼, ¼, ¼). Values in r²SCAN, PBEsol and LDA are each relaxed again in that functional, on its own lattice, and HSE06's are single points on the r²SCAN+rVV10 structures. Energies, gaps and charges are taken on four k-points that include Γ, after a search for lower electronic states, which also tries spin in the main method, and in the others if the gap is narrow. A gap is between the last filled and the first empty level there, a defect's included. The smooth cutoff is centred at 570 eV, or 510 eV in HSE06. The film is a bulk cell with no surfaces, whose plane is held at this strain from the same composition's stress-free wurtzite phase (positive is tensile). Its height is free. The cations are in one fixed quasi-random arrangement. Coordinations are Hoppe's effective ones, with their weighted bond lengths. The layered structure is the wurtzite's own cell, relaxed with each column's mean buckling held at zero, so it needn't be a minimum. Two cells' levels are lined up by the mean electrostatic potential at their N atoms. There is no vibrational, surface or interface energy.", "known_errors": ["The checks against measurements give mean differences, for r²SCAN+rVV10 unless another method is named. Our marks were set beforehand. A value's is in brackets, and changes between compositions or stresses have to be within 50% of their size, with 80% going the right way.", "The lattice constant a, against AlScN and GaScN films: 0.8% off on 13 values (mark 1%); the changes are 31% off; 9 of 9 go the right way. This met our marks.", "The ratio c/a, against AlScN, AlBN, GaScN and ZnMgO films: 0.9% off on 20 values (mark 1.5%); the changes are 33% off; 12 of 12 go the right way. This met our marks.", "The HSE06 gap, against AlScN, AlBN, AlYN and ZnMgO films: 12% off on 13 values (mark 10%); the changes are 39% off; 7 of 8 go the right way. This missed our marks.", "The dopant's share past which rock salt is lower than wurtzite, against where it first appears in films: 33% off on 4 values (mark 25%). This missed our marks. It's 49% against 35 to 40% in AlScN, 37% against 58% in ZnMgO, and 19% against 30% in AlCrN.", "Other dopants weren't checked, nor the effects of vacancies or strain.", "VASP's r²SCAN+rVV10 differs by 1% on 7 energies (of 339 meV per formula unit on average).", "In undoped crystals, on 33 energies (of 350 meV per formula unit on average), the differences from the RPA are 3% for r²SCAN+rVV10, 5% for r²SCAN, 9% for PBEsol, 6% for LDA and 4% for HSE06.", "A doped cell's stress-free phases are searched twice, the second time harder. So a lower form may remain.", "Another quasi-random arrangement of the dopants changed 36 energies between phases by 5% on average, and 27 meV per formula unit at most."], "energy_over_the_wurtzite_phase_meV_per_formula_unit": {"layered hexagonal (held flat)": {"r²SCAN+rVV10": 554.8, "r²SCAN": 540.0, "PBEsol": 525.3, "LDA": 554.3, "HSE06": 548.1, "methods_agree_on_the_sign": "yes"}}, "lowest_of_these": {"r²SCAN+rVV10": "wurtzite", "r²SCAN": "wurtzite", "PBEsol": "wurtzite", "LDA": "wurtzite", "HSE06": "wurtzite"}, "changes": {"from": "GaN with Y on 8.33% of the cation sites, as a (0001) film at 0% biaxial strain", "the layered hexagonal (held flat) phase's energy over the wurtzite phase's, in meV per formula unit": {"r²SCAN+rVV10": 47.0, "r²SCAN": 40.9, "PBEsol": 44.4, "LDA": 48.5, "HSE06": 42.5, "methods_agree_on_the_sign": "yes"}, "the wurtzite phase's gap, in eV": {"r²SCAN+rVV10": 0.08, "r²SCAN": 0.09, "PBEsol": 0.07, "LDA": 0.05, "HSE06": 0.09, "methods_agree_on_the_sign": "yes"}, "the wurtzite phase's last filled and first empty levels, in eV": {"HSE06": [-0.03, 0.07]}}, "phases": {"wurtzite": {"search": "PET-MAD relaxed 17 starts, of which 17 kept this phase, and r²SCAN+rVV10 refined 1.", "r²SCAN+rVV10": {"a_A": 3.199, "c_A": 5.245, "c_over_a": 1.639, "mean_u": 0.3763, "least_and_most_buckling_of_a_column_A": [0.51, 0.7], "volume_per_cation_site_A3": 23.25, "by_element": {"Ga": {"coordination": 4.0, "bond_A": 1.943, "bader_charge_e": 1.66}, "Y": {"coordination": 4.0, "bond_A": 2.189, "bader_charge_e": 1.99}, "N": {"coordination": 3.9, "bond_A": 1.951, "bader_charge_e": -1.68}}, "mean_stress_in_the_plane_GPa": -4.0}, "r²SCAN": {"a_A": 3.207, "c_A": 5.255}, "PBEsol": {"a_A": 3.203, "c_A": 5.254}, "LDA": {"a_A": 3.174, "c_A": 5.208}, "gap_eV": {"r²SCAN+rVV10": 2.43, "r²SCAN": 2.43, "PBEsol": 1.97, "LDA": 2.18, "HSE06": 3.3}}, "layered hexagonal (held flat)": {"r²SCAN+rVV10": {"a_A": 3.199, "c_A": 5.284, "c_over_a": 1.652, "mean_u": 0.5, "least_and_most_buckling_of_a_column_A": [0.0, 0.0], "volume_per_cation_site_A3": 23.42, "by_element": {"Ga": {"coordination": 3.1, "bond_A": 1.844, "bader_charge_e": 1.67}, "Y": {"coordination": 4.2, "bond_A": 2.182, "bader_charge_e": 2.01}, "N": {"coordination": 2.9, "bond_A": 1.847, "bader_charge_e": -1.7}}, "mean_stress_in_the_plane_GPa": -19.6}, "r²SCAN": {"a_A": 3.207, "c_A": 5.387}, "PBEsol": {"a_A": 3.203, "c_A": 5.294}, "LDA": {"a_A": 3.174, "c_A": 5.232}, "gap_eV": {"r²SCAN+rVV10": 2.35, "r²SCAN": 2.28, "PBEsol": 1.86, "LDA": 2.1, "HSE06": 3.18}, "last_filled_and_first_empty_levels'_shifts_from_the_wurtzite_phase_eV": {"HSE06": [0.14, 0.01]}}}, "r²SCAN+rVV10_structure_of_the_wurtzite_phase": {"cell_A": [[9.598, 0.0, 0.0], [0.0, 11.083, 0.0], [0.0, 0.0, 10.49]], "fractional_positions": {"Ga": "0.9989 0.0022 0.0001; 0.1649 0.2506 0.9986; 0.0016 0.1672 0.2505; 0.1582 0.4151 0.2466; 0.9943 0.9996 0.5002; 0.1601 0.2515 0.5001; 0.9997 0.1672 0.7494; 0.1634 0.4182 0.7537; 0.9981 0.5007 0.9997; 0.1642 0.7495 0.0001; 0.0024 0.6673 0.2500; 0.1602 0.9158 0.2456; 0.9933 0.4982 0.5012; 0.1588 0.7537 0.5000; 0.0007 0.6651 0.7497; 0.1620 0.9156 0.7564; 0.3321 0.0003 0.0020; 0.5005 0.2468 0.0057; 0.3293 0.1718 0.2469; 0.5063 0.4084 0.2484; 0.5066 0.2450 0.4947; 0.3304 0.1608 0.7537; 0.3307 0.5021 0.0103; 0.4962 0.7523 0.9944; 0.3289 0.6779 0.2477; 0.5012 0.9205 0.2443; 0.5057 0.7537 0.5068; 0.3277 0.6702 0.7523; 0.5011 0.9170 0.7554; 0.6686 0.0007 0.9993; 0.8338 0.2491 0.9998; 0.6701 0.1639 0.2497; 0.8364 0.4107 0.2508; 0.6747 0.9973 0.4991; 0.8336 0.2487 0.4994; 0.6687 0.1592 0.7481; 0.8389 0.4153 0.7513; 0.6692 0.4969 0.0022; 0.8383 0.7532 0.9966; 0.8387 0.9209 0.2494; 0.6771 0.4984 0.5043; 0.8358 0.7504 0.5058; 0.6717 0.6698 0.7515; 0.8362 0.9175 0.7507", "Y": "0.3344 0.9995 0.4951; 0.5005 0.4105 0.7526; 0.3299 0.5035 0.4810; 0.6659 0.6700 0.2490", "N": "0.0005 0.0051 0.1852; 0.1640 0.2515 0.1836; 0.9981 0.1637 0.4381; 0.1409 0.4081 0.4289; 0.0005 0.0017 0.6879; 0.1673 0.2506 0.6892; 0.9997 0.1673 0.9358; 0.1661 0.4178 0.9420; 0.9964 0.5018 0.1856; 0.1629 0.7503 0.1848; 0.9977 0.6632 0.4384; 0.1446 0.9115 0.4289; 0.0004 0.4992 0.6883; 0.1629 0.7529 0.6879; 0.0004 0.6655 0.9355; 0.1643 0.9165 0.9428; 0.3297 0.0031 0.1928; 0.5014 0.2432 0.1897; 0.3305 0.1881 0.4295; 0.5239 0.4080 0.4361; 0.3297 0.9944 0.7057; 0.4991 0.2245 0.6783; 0.3327 0.1676 0.9408; 0.4964 0.4162 0.9615; 0.3332 0.5021 0.2032; 0.4819 0.7616 0.1754; 0.3336 0.6959 0.4321; 0.5238 0.9095 0.4280; 0.3175 0.5087 0.6907; 0.4994 0.7503 0.6944; 0.3304 0.6663 0.9393; 0.5009 0.9198 0.9403; 0.6702 0.9997 0.1849; 0.8358 0.2466 0.1869; 0.6720 0.1614 0.4357; 0.8344 0.4132 0.4371; 0.6691 0.9944 0.6870; 0.8323 0.2490 0.6872; 0.6666 0.1673 0.9363; 0.8343 0.4147 0.9372; 0.6712 0.4830 0.1844; 0.8525 0.7611 0.1800; 0.6689 0.6651 0.4585; 0.8352 0.9135 0.4368; 0.6851 0.5072 0.6883; 0.8378 0.7528 0.6919; 0.6675 0.6668 0.9425; 0.8342 0.9190 0.9361"}}, "run_times": ["one phase's search with PET-MAD, and its r²SCAN+rVV10 relaxations in our DFT code (96 atoms): 141 s on 4 vCPUs (AMD EPYC).", "one phase's search with PET-MAD, and its r²SCAN+rVV10 relaxations in our DFT code (96 atoms): 112 s on 8 vCPUs (AMD EPYC).", "one phase's r²SCAN+rVV10 relaxations in our DFT code as a clamped film, with starts and steps from PET-MAD (96 atoms): 165 s on 8 vCPUs (Intel Xeon).", "one route's r²SCAN+rVV10 relaxations and elastic bands in our DFT code, with starts and steps from PET-MAD (96 atoms): 845 s on 8 vCPUs (AMD EPYC).", "r²SCAN+rVV10 single points in our DFT code, with a search for lower electronic states and Bader charges (96 atoms): 1,093 s on 8 vCPUs (Intel Xeon).", "the phases, bands and saddle relaxed again in r²SCAN, in our DFT code, with steps from PET-MAD (96 atoms): 1,229 s on 8 vCPUs (Intel Xeon).", "r²SCAN single points in our DFT code, with a search for lower electronic states (96 atoms): 733 s on 8 vCPUs (Intel Xeon).", "the phases, bands and saddle relaxed again in PBEsol, in our DFT code, with steps from PET-MAD (96 atoms): 1,042 s on 8 vCPUs (Intel Xeon).", "PBEsol single points in our DFT code, with a search for lower electronic states (96 atoms): 67 s on 8 vCPUs (AMD EPYC).", "the phases, bands and saddle relaxed again in LDA, in our DFT code, with steps from PET-MAD (96 atoms): 1,278 s on 8 vCPUs (Intel Xeon).", "LDA single points in our DFT code, with a search for lower electronic states (96 atoms): 147 s on 8 vCPUs (Intel Xeon).", "HSE06 single points in our DFT code, with a search for lower electronic states (96 atoms): 989 s on 16 vCPUs (AMD EPYC)."]}